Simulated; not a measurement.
{"property": "core-level binding energies and their shifts (XPS)", "surface": "bare Cu(100)", "species": "What this step leaves on the surface.", "step": "Dissociative adsorption, on bare Cu(100): N₂H₄ dissociates at its N–N bond", "equation": "N₂H₄ → NH₂* + NH₂*", "notation": "A star marks what is bound to the surface.", "molecules": ["N₂H₄, hydrazine"], "structure_from": "r²SCAN+rVV10 in our DFT code relaxed it, after a search with a learned potential. In that functional the step's energy is -2.81 eV, where a negative one is downhill. That doesn't show that the step occurs, and the product may have lower forms.", "series": ["Core levels after a step on several surfaces: N₂H₄ dissociates at its N–N bond, changing the surface"], "slab": "The slab was cut from the bulk crystal, with 4 atomic layers. The lowest 2 are held at the bulk's places. Here its cell has 64 Cu, 2 N and 4 H in all, on 1.01 nm², which makes 0.99 of the added species per nm².", "definition": "A binding energy is the energy that takes one electron out of that atom's core shell, with the other electrons relaxed and the nuclei held, as in the main line of an X-ray photoelectron spectrum (XPS). It counts from the Fermi level. For a shift from a gas, the clean face's work function is added. A shift is this line less the other, so that a positive one is a higher binding energy. Its initial-state part is the change in the depth of the shell's Kohn–Sham level without a hole, and its final-state part is the rest, which is negative where the hole is better screened. Satellites, multiplets and vibrations are left out.", "method": "Plane-wave PAW DFT in VASP 6.6.1, in r²SCAN, RPBE and PBEsol, all on that one structure, with a cutoff of 450 eV, real-space projectors, Gaussian smearing of 0.15 eV, a shifted 4×4 mesh, and the Coulomb kernel cut off across the vacuum. The PAW files are Cu, N_GW and H. Each energy is the difference of two self-consistent total energies, with and without the hole (ΔSCF). The hole is spherical and has no spin, and the rest of the core is frozen. The runs have no spin. The electron goes to the Fermi level. Our own classical correction, for a charge and its mirror image with the calculated dipole, takes out the repulsion of the hole's periodic images. Charges are Bader's, from critic2, and count the hole's own. They're only a rough guide to a shift, since a hole makes its atom's basin swell, and the border between two atoms of one element moves easily. So a species' gain of Bader electrons overstates what the hole draws from the slab, most of all where its atom is bonded to the surface. A bond here is a distance within about 0.4 Å of the sum of two covalent radii.", "scale": "The calculation gives only differences, so each functional is made to match one measured line of each element, which no shift depends on: N 1s at 405.52 eV in NH3 gas (as given by Jana and Herbert, 2023); Cu 2p3/2 at 932.7 eV from the Fermi level in copper (as given by the X-Ray Data Booklet).", "known_errors": "Our lab check was on faces of metals, clean and with atoms or small molecules. r²SCAN missed 19 measured shifts of the substrate's own top atoms by 0.07 eV on average, or 20% of their mean size (RPBE by 0.06 eV and PBEsol by 0.06 eV), and by 0.1 at most, and had the right sign in 15 of the 15 of 0.2 eV or more. It missed 34 binding energies by 0.20 eV on average, or 0.05% (RPBE by 0.26 eV and PBEsol by 0.27 eV), and by 0.7 at most. In a change of those from one species or surface to another it missed by 0.29 eV, or 23% of the changes' mean size. That met our own marks. On the molecules by which we chose the PAW files, r²SCAN's shifts differed on average from those of all-electron PySCF, whose whole core relaxes, by 0.04 eV for N (1%; 8 molecules; 0.02 eV in the final-state part alone) and 0.09 eV for Cu (16%; 3 molecules; 0.10 eV in the final-state part alone). In tests on Al, Cu or Ru, a line moved by 0.02 eV on average and 0.07 at most with the holes twice as far apart, at the same coverage (6 holes, in PBEsol); by 0.01 eV on average and 0.02 at most with a finer k-mesh (6 holes, in PBEsol); by 0.04 eV on average and 0.14 at most with a cutoff of 600 eV and exact projectors (6 holes, in r²SCAN). At the top of a tall species the holes' distance moved one by 0.11 eV. No thicker slab of a metal was tested. No shift of a surface species from a free molecule was checked against measurements, and such a one also has the error of the face's vacuum level. The lines are for this coverage, and include the field of the species in the other cells. In three PBEsol tests outside metals, a quarter of the coverage moved a line by 0.14 to 0.37 eV, or 14 to 27% of the species' change to the vacuum level. A line also depends on its structure: bonds 0.02 Å shorter moved one molecule's Hf 4f by 0.22 eV.", "substrate": {"about": "Its own lines are of a hole in a supercell of 64 atoms of the bulk crystal, at the slab's calculated lattice. The scales' crystals have lattices of their own, so even a pure metal's line can differ a little from the one that sets its scale.", "binding_energy_eV": {"Cu 2p3/2": {"r²SCAN": 932.8, "RPBE": 932.81, "PBEsol": 932.81}}, "clean_face's_work_function_eV": {"r²SCAN": 4.59, "RPBE": 4.37, "PBEsol": 4.68}, "work_function_with_the_species_in_r²SCAN_eV": 4.0}, "lines": [{"line": "N 1s", "atom": "N1", "which_is": "N in NH2, bonded to 2 H, and to 2 Cu of the surface", "atoms_like_it_with_itself": 2, "bond_lengths_ang": {"H": [1.01, 1.01], "surface Cu": [1.94, 1.94]}, "height_over_the_clean_face's_outermost_heavy_atom_ang": 1.6, "binding_energy_eV": {"r²SCAN": 397.61, "RPBE": 397.67, "PBEsol": 397.73}, "shifts": [{"from": "free N2H4's N bonded to 2 H and N", "eV": {"r²SCAN": -3.76, "RPBE": -3.89, "PBEsol": -3.59}, "initial-state_part_in_r²SCAN_eV": 0.24, "final-state_part_in_r²SCAN_eV": -4.0}], "in_r²SCAN": {"bader_charge_without_and_with_the_hole_e": [-1.24, -1.22], "species'_gain_of_bader_electrons_with_the_hole": 0.55, "correction_for_the_hole's_images_already_included_eV": -0.01}}, {"line": "Cu 2p3/2", "atom": "Cu2", "which_is": "surface Cu bonded to 8 Cu, and to N of the species", "atoms_like_it_with_itself": 4, "bond_lengths_ang": {"Cu": "2.45 to 2.59", "species N": [1.94]}, "height_over_the_clean_face's_outermost_heavy_atom_ang": 0.1, "binding_energy_eV": {"r²SCAN": 932.4, "RPBE": 932.42, "PBEsol": 932.43}, "shifts": [{"from": "the substrate's own line", "eV": {"r²SCAN": -0.41, "RPBE": -0.39, "PBEsol": -0.38}, "initial-state_part_in_r²SCAN_eV": -0.32, "final-state_part_in_r²SCAN_eV": -0.09}], "in_r²SCAN": {"bader_charge_without_and_with_the_hole_e": [0.22, 0.71], "correction_for_the_hole's_images_already_included_eV": 0.0}}], "agreement_of_the_functionals": {"shifts_whose_sign_they_agree_on": 2, "shifts_whose_sign_they_disagree_on": 0, "their_mean_span": "0.16 eV, or 8% of the shifts' mean size"}, "clean_face's_top_atoms'_binding_energies_in_r²SCAN_eV": ["Cu bonded to 8 Cu, 0.0 Å deep: 932.43", "Cu bonded to 12 Cu, 1.7 Å deep: 932.76"], "structure": {"about": "In Å, with z along the outward normal. The atoms with lines are numbered, and the rest of the species and the slab's nearest atoms follow.", "cell_ang": [[10.07, 0.0, 0.0], [0.0, 10.07, 0.0], [0.0, 0.0, 18.0]], "atoms": ["N1 0.00 0.00 0.00", "Cu2 -6.33 0.00 -1.45", "N -5.03 0.00 0.00", "H -5.03 -0.82 0.60", "H -5.04 0.82 0.60", "H 0.00 -0.82 0.60", "H 0.00 0.82 0.60", "Cu -1.29 0.00 -1.45", "Cu 1.29 0.00 -1.45", "Cu -3.74 0.00 -1.45", "Cu -7.55 -1.22 -3.29", "Cu -7.55 1.22 -3.29", "Cu -6.30 -2.56 -1.62", "Cu -6.30 2.56 -1.62", "Cu -5.03 1.24 -3.32", "Cu -5.03 -1.25 -3.32", "Cu -11.34 2.56 -1.62", "Cu -11.34 -2.56 -1.62", "Cu -8.80 2.56 -1.62", "Cu -8.80 -2.56 -1.62", "Cu -3.77 2.56 -1.62", "Cu -3.77 -2.56 -1.62", "Cu -10.07 1.24 -3.32", "Cu -10.07 -1.25 -3.32"]}, "run_times": ["the ground state of a slab in VASP, in PBEsol and then RPBE and then r²SCAN (70 atoms): 1,374 s on 16 vCPUs (Intel Xeon).", "a core hole of a slab in VASP, in PBEsol and then RPBE and then r²SCAN, 2 runs (70 atoms): 1,493 to 2,019 s each on 16 vCPUs (AMD EPYC)."]}